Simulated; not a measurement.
{"formula": "Sr2MnTiO6", "space_group": "P4/mmm", "property": "magnetocrystalline anisotropy and orbital moments", "method": {"name": "r²SCAN with spin–orbit coupling, in the projected form, by second variation", "program": "dft", "known_error": "On insulators with first-row d³ or high-spin d⁵ ions in our tests, it missed the measured anisotropy by up to 0.35 meV per magnetic atom. On eight of those in the DFT code, second variation missed by up to 0.13 meV, which was half of that crystal's measured value, and gave the wrong sign for one with a tiny anisotropy. r²SCAN has no unique form for spins that can tilt. On 60 random magnets with small cells, in the DFT code but with older PAW data and coarser k-meshes, the spin–orbit part in its multicollinear form, which we trust less, differed from the projected form's by a median of 21%, and had the other sign for 6. In the projected form, second variation came within 10% of self-consistent runs for 56 of the 58 of those that had both."}, "notes": ["In the calculated order, spins are opposed in all of the Mn–Mn pairs at 3.86 Å and in none at 5.46 Å. The real crystal's pattern can be another.", "The anisotropy is for 0 K, and includes the dipolar energy. We haven't tested the orbital moments against measurements.", "An element's sites are numbered as they come in the structure.", "The remaining notes are on the crystal's structure and ground state.", "In our tests on oxides, the gap in r²SCAN with a U missed measured ones by 0.5 eV on average, and was about as often too wide as too narrow.", "r²SCAN+U can choose the wrong magnetic order, or give one to a crystal that really has none."], "caution": "Some of these results are doubtful; see the notes after them.", "values": {"anisotropy_constant_MJ_per_m3": 0.029, "anisotropy_energy_meV_per_magnetic_atom": 0.021, "easy_axis": "c", "direction_is_clear_of_the_known_error": false, "orbital_moments_μB": {"spins along c": {"Mn": -0.016}, "spins along a": {"Mn": -0.014}}}, "structure": {"cell": {"a": 3.859, "c": 7.701}, "sites": [["Sr", "2g", 0, 0, 0.2441], ["Mn", "1c", 0.5, 0.5, 0], ["Ti", "1d", 0.5, 0.5, 0.5], ["O", "2e", 0, 0.5, 0.5], ["O", "2f", 0, 0.5, 0], ["O", "2h", 0.5, 0.5, 0.2444]], "relaxed_in": "r²SCAN+U (U = 1.7 eV on Mn and 1.4 eV on Ti)", "starting_structure": "a calculated one from the Materials Project"}, "ground_state": {"method": "r²SCAN+U", "program": "dft", "energy_above_hull_meV_per_atom": 21, "magnetic_order": "antiferromagnetic"}, "notes_on_the_results": {"notes": ["Spin–orbit coupling is added to the collinear state by second variation. In r²SCAN the spin moments within atomic spheres are Mn ±2.41, O3 ±0.03 μB. This calculation leaves out the U, so its moments and gap differ from the ground state's. Without spin–orbit coupling, and on a rough k-mesh, the gap is about 0.8 eV.", "The easy axis comes out as c. Spins at right angles to it, along a, cost 0.0209 meV per magnetic atom more, so K = 0.0292 MJ/m³, to within about 0.0002 from the k-points and their smearing. K is less than semilocal functionals usually miss by in an insulator, so which direction is easier isn't settled.", "In meV per magnetic atom, the energy along a less that along c is made of +0.0025 from spin–orbit coupling in second variation and +0.0183 from the dipolar fields between the atoms (without a sample's shape). Half the change in each element's spin–orbit energy is Sr +0.0003, Mn +0.0072, Ti −0.0008, O −0.0034. That splits what two elements cause together equally between them, and would add up to the first part if second order were exact.", "Orbital moments are means over a site's atoms, projected on orthogonalised (Löwdin) atomic orbitals, in second variation, and positive where parallel to the atom's spin.", "The dipolar part is summed over the spin density of the run without spin–orbit coupling. It leaves out each atom's field on itself, taking an atom to be all the points that lie nearest to it. With touching spheres as the atoms, it would be +0.0163 meV per magnetic atom, in place of +0.0183.", "In its projected form, r²SCAN sees the spin density only along the direction that is being tested, so a tilt of the spins away from that direction has no exchange field.", "The finest k-mesh has 600 points, with a smearing of 0.05 eV. The directions are compared by their free energies at that smearing. The PAW data and the cutoff, of 594 eV, are the defaults of the DFT code.", "The remaining notes are on the crystal's structure and ground state.", "The crystal lies 21 meV per atom above another structure of this formula, one from the Materials Project in space group Fm-3m."]}, "run_times": {"this_property": ["r²SCAN single point (20 atoms, 75 k-points, spin-polarised): 18 s on 4 vCPUs (Intel Xeon).", "NumPy and SciPy, dipolar sum over the spin density: 15 s on 4 vCPUs (Intel Xeon).", "r²SCAN single point with force-theorem magnetic anisotropy, continued from the converged state (20 atoms, 75 k-points, 600-point k-mesh for the non-self-consistent bands, spin-polarised): 1.9 min on 4 vCPUs (Intel Xeon).", "Together these used 9.8 vCPU-minutes."]}}